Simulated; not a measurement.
{"formula": "Pb4AlSb3O13", "space_group": "R3m", "property": "electric field gradients and quadrupole couplings", "method": {"name": "r²SCAN", "program": "dft", "known_error": "In our tests on 74 crystals, 83 quadrupole couplings of various elements lay typically 10% from the measured ones, and within 25% four times in five, though small ones can be far off."}, "notes": ["The gradients are for atoms at rest. Vzz is the tensor's principal value of largest size. A coupling is the size of eQVzz/h, for the isotope's tabulated quadrupole moment Q (Stone, IAEA, INDC(NDS)-0833, 2021). A site's number counts its element's sites in the structure's order.", "Spin–orbit coupling is left out, which can move the gradients at and beside Pb and Sb. In our tests it moved some heavy elements' by next to nothing, and Bi's in Bi₂Se₃ by over half.", "We haven't compared a gradient at Pb1 and Pb2 with measurement, so the known error doesn't cover it.", "The remaining notes are on the crystal's structure and ground state.", "The gap in r²SCAN is typically 20 to 30% too narrow, by our tests.", "With spin–orbit coupling a gap in r²SCAN is usually too narrow, so it needn't be nearer the real one than the gap without."], "values": {"sites": {"Pb1": {"Vzz_1e21_V_per_m2": -29.0, "asymmetry": 0.0}, "Pb2": {"Vzz_1e21_V_per_m2": -14.7, "asymmetry": 0.06}, "Al": {"Vzz_1e21_V_per_m2": -0.125, "asymmetry": 0.0, "isotope": "27Al", "quadrupole_coupling_size_MHz": 0.444, "highest_NQR_line_MHz": 0.133}, "Sb": {"Vzz_1e21_V_per_m2": -13.6, "asymmetry": 0.04, "Vzz_axis": "towards a neighbouring O", "isotope": "121Sb", "quadrupole_coupling_size_MHz": 178, "highest_NQR_line_MHz": 53.4}, "O1": {"Vzz_1e21_V_per_m2": 0.52, "asymmetry": 0.0, "isotope": "17O", "quadrupole_coupling_size_MHz": 0.322, "highest_NQR_line_MHz": 0.097}, "O2": {"Vzz_1e21_V_per_m2": 9.76, "asymmetry": 0.21, "isotope": "17O", "quadrupole_coupling_size_MHz": 6.04, "highest_NQR_line_MHz": 1.8}, "O3": {"Vzz_1e21_V_per_m2": 8.79, "asymmetry": 0.68, "isotope": "17O", "quadrupole_coupling_size_MHz": 5.44, "highest_NQR_line_MHz": 1.52}, "O4": {"Vzz_1e21_V_per_m2": 9.35, "asymmetry": 0.48, "isotope": "17O", "quadrupole_coupling_size_MHz": 5.79, "highest_NQR_line_MHz": 1.67}, "O5": {"Vzz_1e21_V_per_m2": 9.55, "asymmetry": 0.35, "isotope": "17O", "quadrupole_coupling_size_MHz": 5.91, "highest_NQR_line_MHz": 1.73}}}, "structure": {"cell": {"a": 7.414, "c": 17.836}, "sites": [["Pb", "3a", 0, 0, 0], ["Pb", "9b", 0.1634, 0.8366, 0.8366], ["Al", "3a", 0, 0, 0.5015], ["Sb", "9b", 0.1662, 0.8338, 0.3359], ["O", "3a", 0, 0, 0.1271], ["O", "9b", 0.1265, 0.8735, 0.4416], ["O", "9b", 0.1323, 0.8677, 0.694], ["O", "9b", 0.203, 0.797, 0.9786], ["O", "9b", 0.2048, 0.7952, 0.2293]], "relaxed_in": "r²SCAN", "starting_structure": "a calculated one from the Materials Project"}, "ground_state": {"method": "r²SCAN", "program": "dft", "energy_above_hull_meV_per_atom": 0, "magnetic_order": "none"}, "notes_on_the_results": {"notes": ["Among the atoms of Sb, Vzz lies along 3 different directions.", "By Löwdin's projections, Sb's p orbital along the axis of Vzz holds 0.60 electrons, and the two across it 0.58 each on average. These counts move charge from anions to cations, so they compare only between sites with like neighbours, and to about 0.03 electron. In our tests an imbalance of under 0.2 electron followed the gradient poorly."]}, "run_times": {"this_property": ["r²SCAN single point with electric field gradients (21 atoms, 5×5×5 k-mesh): 37 s on 4 vCPUs (Intel Xeon).", "r²SCAN single point (21 atoms, 5×5×5 k-mesh): 56 s on 4 vCPUs (Intel Xeon).", "Together these used 6.2 vCPU-minutes."]}}